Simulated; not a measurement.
{"formula": "RbNaPdF6", "space_group": "P312", "property": "electric field gradients and quadrupole couplings", "method": {"name": "r²SCAN", "program": "dft", "known_error": "In our tests on 74 crystals, 83 quadrupole couplings of various elements lay typically 10% from the measured ones, and within 25% four times in five, though small ones can be far off."}, "notes": ["The gradients are for atoms at rest. Vzz is the tensor's principal value of largest size. A coupling is the size of eQVzz/h, for the isotope's tabulated quadrupole moment Q (Stone, IAEA, INDC(NDS)-0833, 2021).", "The remaining notes are on the crystal's structure and ground state.", "In our tests on compounds of Rh, Ir, Pd, Pt or Au with oxygen or a halogen, the gap in r²SCAN was typically 30 to 50% narrower than HSE06's, which may itself be too wide."], "structure": {"cell": {"a": 5.654, "c": 5.893}, "sites": [["Rb", "1a", 0, 0, 0], ["Na", "1d", "1/3", "2/3", 0.5], ["Pd", "1f", "2/3", "1/3", 0.5], ["F", "6l", 0.3923, 0.0496, 0.6851]], "relaxed_in": "r²SCAN", "starting_structure": "a calculated one from the Alexandria database"}, "values": {"sites": {"Rb": {"Vzz_1e21_V_per_m2": -3.73, "asymmetry": 0.0, "isotope": "87Rb", "quadrupole_coupling_size_MHz": 12.1, "highest_NQR_line_MHz": 6.03}, "Na": {"Vzz_1e21_V_per_m2": 0.83, "asymmetry": 0.0, "Vzz_axis": "along c", "isotope": "23Na", "quadrupole_coupling_size_MHz": 2.08, "highest_NQR_line_MHz": 1.04}, "Pd": {"Vzz_1e21_V_per_m2": null}, "F": {"Vzz_1e21_V_per_m2": 21.5, "asymmetry": 0.07}}}, "ground_state": {"method": "r²SCAN", "program": "dft", "energy_above_hull_meV_per_atom": 24, "magnetic_order": "none"}, "notes_on_the_results": {"notes": ["In 10²¹ V/m², Vzz comes out as −0.43 (asymmetry 0.00) at Pd. That isn't given as a value, since it's what is left of large parts that cancel, on which our codes have disagreed."]}, "run_times": {"this_property": ["r²SCAN single point with electric field gradients (9 atoms, 7×7×7 k-mesh): 14 s on 4 vCPUs (Intel Xeon)."]}}